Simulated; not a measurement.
{"formula": "BiMgSc2O6", "space_group": "R3", "property": "band gap and magnetic moments under pressure", "method": {"name": "r²SCAN, from cells of slightly less and more volume with the shape and atoms relaxed, at 0 K", "program": "dft", "known_error": "In our tests of r²SCAN on nine mostly stiff crystals without moments, the gap's dE/d ln V was on average 1.0 eV from the measured one and its dE/dP 7 meV per GPa, though a soft crystal's error per GPa can be many times that, and those tests say nothing of a magnet's slopes."}, "notes": ["The slopes leave out spin–orbit coupling, which can change them.", "The remaining notes are on the crystal's structure and ground state.", "r²SCAN can choose the wrong magnetic order, or give one to a crystal that really has none."], "caution": "Some of these results are doubtful; see the notes after them.", "values": {"gap_slope_with_pressure_meV_per_GPa": 1.1, "gap_slope_with_log_volume_eV": -0.16, "least_direct_gap_slope_with_log_volume_eV": -0.16, "log_moment_slope_with_log_volume": 0.41, "hydrostatic_bulk_modulus_GPa": 149}, "structure": {"cell": {"a": 5.435, "c": 14.383}, "sites": [["Bi", "3a", 0, 0, 0], ["Mg", "3a", 0, 0, 0.4944], ["Sc", "3a", 0, 0, 0.2809], ["Sc", "3a", 0, 0, 0.7875], ["O", "9b", 0.008, 0.7019, 0.8868], ["O", "9b", 0.0313, 0.395, 0.055]], "relaxed_in": "r²SCAN", "starting_structure": "a calculated one from the Alexandria database"}, "ground_state": {"method": "r²SCAN", "program": "dft", "energy_above_hull_meV_per_atom": 98, "band_gap_eV": 0.52, "band_gap_with_spin_orbit_eV": 0.53, "magnetic_order": "antiferromagnetic"}, "notes_on_the_results": {"notes": ["With 2% less and more volume (steps of 0.02 in ln V), and the shape and atoms relaxed, in the same magnetic order, the pressure changes by +3.10 and −2.87 GPa, which is a bulk modulus of 149 GPa. Each 1% of volume changes a by 0.27% and c by 0.46%.", "The r²SCAN gap changes by +3 meV when squeezed and by −3 meV when stretched, so dE/d ln V is −0.16 eV and dE/dP is 1.1 meV per GPa.", "The least direct gap changes by +3 meV when squeezed and by −3 meV when stretched, so its dE/d ln V is −0.16 eV and its dE/dP is 1.0 meV per GPa.", "The integral of the spin density's size, which is 0.10 μB per atom, changes by −0.83% when squeezed and by +0.81% when stretched, so d ln m/d ln V is 0.41.", "A slope of under 1 eV in the volume is within the method's error, so even its sign is unsure.", "The remaining notes are on the crystal's structure and ground state.", "Where a spin is spread over several atoms, as here, the gap in r²SCAN was typically about half of HSE06's in our tests.", "By the formula's charges, its Bi has a partly filled s shell, so in the real crystal those ions may split into two valences, and have no moments. In our tests the lowest forms of BaBiO₃, SrBiO₃ and BiO₂ had two Bi sites and no moments."]}, "run_times": {"this_property": ["r²SCAN relaxation in a fixed cell, 5 runs (20 atoms, 196 k-points, spin-polarised): from 15 s (1 step) to 41 s (4 steps) on 16 vCPUs, summing to 2.4 min.", "r²SCAN single point with band energies, 3 runs (20 atoms, 196 k-points, bands at 47 k-points, spin-polarised): 22 to 30 s each on 16 vCPUs (Intel Xeon), summing to 81 s.", "Together these used 60 vCPU-minutes."]}}